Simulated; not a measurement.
{"formula": "BaAg2GeF8", "space_group": "P2/m", "property": "lattice thermal conductivity", "of": {"temperature_K": 300}, "method": {"name": "harmonic phonons by finite displacements in r²SCAN", "program": "Our DFT code for the forces and phonopy 4.13 for the interpolation, with our own scripts for the force constants and sums", "known_error": "In our tests of r²SCAN, 11 of 136 crystals with a measured structure had an imaginary mode, and in 7 crystals whose lowest mode was at 20i to 73i cm⁻¹, VASP's lay within 9 cm⁻¹ of it."}, "notes": ["Wavevectors q are in the reciprocal axes of the conventional cell.", "The remaining notes are on the crystal's structure and ground state.", "r²SCAN puts Cu's and Ag's filled d levels too high, so such a compound's gap is typically 1 to 2 eV too narrow, and can close."], "structure": {"cell": {"a": 4.515, "b": 7.546, "c": 5.459, "beta": 98.75}, "sites": [["Ag", "2i", 0, 0.2561, 0], ["Ba", "1g", 0.5, 0, 0.5], ["Ge", "1h", 0.5, 0.5, 0.5], ["F", "2m", 0.0435, 0, 0.7584], ["F", "2n", 0.1518, 0.5, 0.2909], ["F", "4o", 0.375, 0.3253, 0.6883]], "relaxed_in": "r²SCAN", "starting_structure": "a calculated one from the Alexandria database"}, "values": {"conductivity_W_per_m_K": null}, "ground_state": {"method": "r²SCAN", "program": "our DFT code", "energy_above_hull_meV_per_atom": 87, "magnetic_order": "none"}, "notes_on_the_results": {"notes": ["No conductivity was calculated, since the Boltzmann equation needs every phonon to be real.", "There are imaginary modes at 3 of the 8 wavevectors that were calculated. The lowest calculated mode is 11i cm⁻¹ at q = (0, 0, 1/2). It has 70% of its kinetic energy on Ba and 28% on F, and moves the atoms mostly along a. F moves furthest. So the crystal would probably distort at 0 K, unless zero-point motion prevents it. Heat can make such a structure stable, which harmonic phonons can't show."]}, "run_times": {"this_property": ["Our DFT code, r²SCAN single point, 27 runs (12 atoms, 128 k-points): 20 to 29 s each on 4 vCPUs, summing to 12 min.", "Our DFT code, r²SCAN single point, 77 runs (24 atoms, 64 k-points): 9 to 43 s each on 16 vCPUs, summing to 21 min.", "Our DFT code, r²SCAN DFPT permittivity and Born charges with their ground state (12 atoms, 84 k-points, further k-points of its own for the field's response): 29 s on 16 vCPUs (AMD EPYC).", "phonopy, phonon spectrum and thermal properties from given force constants (12 atoms): 4 s on 4 vCPUs (AMD EPYC).", "phonopy, phonon density of states from given force constants (12 atoms): 2 s on 4 vCPUs (AMD EPYC).", "Together these used 6.6 vCPU-hours."]}}